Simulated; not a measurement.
{"formula": "Sr3CaO4", "space_group": "Cmmm", "property": "Seebeck coefficient against doping and temperature", "of": {"carriers": "holes"}, "method": {"name": "Boltzmann equation at a constant relaxation time, on HSE06's bands with spin–orbit coupling, as our own script fitted them to its levels and r²SCAN's", "program": "The DFT code and BoltzTraP2 26.3.1"}, "notes": ["BoltzTraP2 interpolated the bands from 349 k-points that symmetry leaves distinct, and misses further points near the edges by about 2 meV.", "Each mass is that of one parabolic band with as many holes and the same conductivity or Seebeck coefficient.", "The values without an axis are for grains of all orientations side by side.", "While one sign of carrier conducts, the coefficient depends on how the relaxation time changes with energy, and not on its length. The second set of values has scattering in proportion to the density of states, which in doped crystals missed measurements by more, nearly always falling short, and sometimes had the wrong sign.", "Doping only moves the Fermi level in the static crystal's bands, which is crude at 10²¹ per cm³. Phonon drag and polarons are left out, and whether the crystal can be so doped or so heated isn't calculated.", "The remaining notes are on the crystal's structure and ground state.", "The gap in r²SCAN is typically 20 to 30% too narrow, by our tests."], "caution": "Some of these results are doubtful; see the notes after them.", "structure": {"cell": {"a": 7.181, "b": 10.146, "c": 3.587}, "sites": [["Sr", "2a", 0, 0, 0], ["Sr", "4f", 0.25, 0.25, 0.5], ["Ca", "2b", 0.5, 0, 0], ["O", "4h", 0.2589, 0, 0.5], ["O", "4i", 0, 0.2551, 0]], "relaxed_in": "r²SCAN", "starting_structure": "a calculated one from the Alexandria database"}, "values": {"net_doping_per_cm3": [1e+18, 1e+19, 1e+20, 1e+21], "seebeck_coefficient_microvolt_per_K": {"300 K": [667, 470, 285, 148], "600 K": [814, 616, 420, 237], "900 K": [874, 675, 477, 284]}, "seebeck_coefficient_with_scattering_by_density_of_states_microvolt_per_K": {"300 K": [542, 346, 168, 58], "600 K": [688, 490, 296, 135], "900 K": [772, 574, 378, 196]}, "seebeck_coefficient_by_axis_microvolt_per_K": {"a": {"300 K": [655, 458, 273, 141], "600 K": [806, 608, 412, 233], "900 K": [871, 673, 475, 282]}, "b": {"300 K": [710, 513, 323, 166], "600 K": [836, 638, 440, 250], "900 K": [882, 684, 486, 289]}, "c": {"300 K": [655, 458, 273, 141], "600 K": [804, 606, 410, 230], "900 K": [868, 670, 472, 280]}}, "conductivity_over_relaxation_time_1e18_per_ohm_m_s": {"300 K": [0.019, 0.19, 1.9, 18], "600 K": [0.017, 0.17, 1.7, 17], "900 K": [0.015, 0.15, 1.5, 15]}, "conductivity_over_relaxation_time_by_axis_1e18_per_ohm_m_s": {"a": {"300 K": [0.022, 0.22, 2.1, 19], "600 K": [0.018, 0.18, 1.8, 17], "900 K": [0.016, 0.16, 1.6, 16]}, "b": {"300 K": [0.013, 0.13, 1.3, 15], "600 K": [0.015, 0.15, 1.5, 16], "900 K": [0.014, 0.14, 1.4, 14]}, "c": {"300 K": [0.022, 0.22, 2.1, 19], "600 K": [0.018, 0.18, 1.8, 17], "900 K": [0.016, 0.16, 1.6, 15]}}, "fermi_level_below_the_valence_band_top_eV": {"300 K": [-0.12, -0.06, 0.01, 0.1], "600 K": [-0.32, -0.2, -0.08, 0.05], "900 K": [-0.56, -0.38, -0.2, -0.01]}, "conductivity_mass_in_electron_masses": {"300 K": [1.5, 1.5, 1.5, 1.6], "600 K": [1.6, 1.6, 1.6, 1.7], "900 K": [1.8, 1.8, 1.8, 1.9]}, "seebeck_mass_in_electron_masses": {"300 K": [3.8, 3.9, 4.2, 6.0], "600 K": [6.0, 6.0, 6.1, 6.6], "900 K": [6.3, 6.3, 6.3, 6.4]}, "highest_power_factor_over_relaxation_time_1e10_W_per_m_K2_s": {"300 K": 39, "600 K": 94, "900 K": 120}, "doping_at_that_power_factor_per_cm3": {"300 K": 1e+21, "600 K": 1e+21, "900 K": 1e+21}, "seebeck_coefficient_at_that_power_factor_microvolt_per_K": {"300 K": 148, "600 K": 237, "900 K": 284}, "gap_of_these_bands_eV": 4.78}, "ground_state": {"method": "r²SCAN", "program": "dft", "energy_above_hull_meV_per_atom": 27, "magnetic_order": "none"}, "notes_on_the_results": {"notes": ["The bands are r²SCAN's, corrected by a fit to HSE06's own levels at 56 k-points. Near the edges the fit misses a point that is left out of it by about 2 meV, on average.", "The bands have a gap of 4.78 eV, against a gap of 3.76 eV in r²SCAN with spin–orbit coupling.", "Within 0.3 eV of their top, the valence bands have maxima at Γ (one valley), at Γ (one valley, 0.02 eV lower), at the zone-boundary point k = (0, 1, 0.5) (one valley, 0.07 eV lower), at Γ (one valley, 0.09 eV lower) and further off at other points. Here k is in the reciprocal axes of the conventional cell. Valleys with a barrier of under 15 meV between them count as one.", "The highest power factor is sought among the dopings of 10¹⁷ to 10²¹ per cm³ that give the coefficient the carriers' own sign, and leave the Fermi level within 0.5 eV of the gap. At 300, 600 and 900 K it is still rising at one of those limits.", "The remaining notes are on the crystal's structure and ground state.", "Learned potentials relaxed some other structures of this formula and put them higher, and DFT didn't calculate them, so one may still be lower."], "on_the_method": {"known_error": "In our only tests with gaps over 1 eV in r²SCAN, on three oxides and TiCoSb, whose gaps reach 2.2 eV, it fell short of all 14 measured coefficients, typically by a third."}}, "run_times": {"this_property": ["r²SCAN+SOC single point with band energies, 5 runs (8 atoms, 80 k-points): from 9 s (bands at 20 k-points) to 17 s (bands at 109 k-points) on 16 vCPUs (AMD EPYC), summing to 63 s.", "r²SCAN+SOC single point with band energies, 2 runs (8 atoms, 80 k-points): 13 s (bands at 4 k-points) and 18 s (bands at 16 k-points) on 4 vCPUs (AMD EPYC).", "Gaussian-process model of a hybrid's correction to the bands, 3 runs: 3 s each on 4 vCPUs (Intel Xeon), summing to 9 s.", "HSE06+SOC single point with band energies, 2 runs (8 atoms, 54 k-points, light settings): 70 s (bands at 18 k-points) and 81 s (bands at 22 k-points) on 16 vCPUs (AMD EPYC).", "BoltzTraP2, band interpolation and Boltzmann transport (8 atoms, 12 bands, 349 irreducible k-points): 9 s on 4 vCPUs (Intel Xeon).", "BoltzTraP2, band interpolation and search for valleys (8 atoms, 12 bands, 349 irreducible k-points): 4 s on 4 vCPUs (Intel Xeon).", "Together these used 61 vCPU-minutes."]}}